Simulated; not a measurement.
{"formula": "K3VO3S", "space_group": "P2_1/m", "property": "point defect", "of": {"defect": "F on O's site", "site": ["O", "2e", 0.6891, 0.25, 0.5157]}, "method": {"name": "HSE06 supercell at one k-point, with the atoms held where r²SCAN left them after a search in PBEsol, and corrected for its size", "program": "VASP 6.6.1, with our DFT code for the band gap and the permittivities, and pydefect 0.10.1 for the correction"}, "notes": ["Charges from +1 to −1 were calculated, in a supercell of 64 atoms whose images lie 11.3 Å apart. There, at one mean-value k-point, away from Γ, VASP relaxed eleven defect structures with PBEsol, and then, with r²SCAN, the best at each charge that the defect held. A relaxation stops, often at its first step in the second functional, once it is predicted to gain under 4 meV more in the first or 8 meV in the second, and that gain is counted. One that runs out of steps may have up to 50 meV left. The size correction (after Kumagai and Oba) uses a static permittivity of 5.9 to 7.6 by axis. Of two sites it is on the one that is lowest at a charge of +1, by 0.03 eV in PBEsol. Its other charges were started only there, and on another site its levels may differ.", "Only the nearest neighbours are listed, so longer bonds may be left out.", "In such a compound of V, HSE06's gap may be too wide as well as too narrow, and the levels' depths err with it.", "The remaining notes are on the crystal's structure and ground state.", "In a chromate or an alkali metal's vanadate, the gap in r²SCAN can be too wide, as four were by 15 to 23% in our tests."], "caution": "Some of these results are doubtful; see the notes after them.", "structure": {"cell": {"a": 6.595, "b": 5.872, "c": 8.77, "beta": 103.12}, "sites": [["K", "2e", 0.1865, 0.25, 0.0313], ["K", "2e", 0.2551, 0.25, 0.4996], ["K", "2e", 0.7194, 0.25, 0.223], ["V", "2e", 0.8019, 0.25, 0.709], ["O", "2e", 0.6891, 0.25, 0.5157], ["O", "4f", 0.0485, 0.5161, 0.2425], ["S", "2e", 0.5556, 0.25, 0.8475]], "relaxed_in": "r²SCAN", "starting_structure": "a calculated one from the Materials Project"}, "values": {"host_band_gap_eV": 4.34, "stable_charges": [1, 0], "transition_levels": [{"charges": "+1/0", "above_valence_band_eV": 1.9, "below_conduction_band_eV": 2.44}]}, "ground_state": {"method": "r²SCAN", "program": "our DFT code", "energy_above_hull_meV_per_atom": 0, "magnetic_order": "none"}, "notes_on_the_results": {"notes": ["VASP then ran HSE06 on three of the defect's structures and on the perfect cell, with the atoms held. Those are the states that were stable in r²SCAN or might become so, and the hybrid hasn't tested any other charge. The valence-band top is the perfect cell's highest level, moved by r²SCAN's step from its k-point to the true top, and the gap of 4.3 eV is HSE06's by our DFT code.", "As the Fermi level rises through the gap, the defect's charge goes from +1 to 0. (+1/0) lies 1.90 eV above the valence-band top and 2.44 eV below the conduction-band bottom. No negative state was found to be stable in the gap.", "Counting from the valence-band top, the study from r²SCAN's energies, in the same gap, has (+1/0) at 2.24 eV.", "At a charge of +1, it has 1 V at 1.82 Å and 1 K at 2.66 Å, where O had 1 V at 1.69 Å and 1 K at 2.62 Å. At a charge of 0, with one unpaired electron and 88% of the atoms' spin on one V, it has 1 V at 1.92 Å and 2 K at 2.61 to 2.77 Å, where O had 1 V at 1.69 Å and 2 K at 2.62 to 2.83 Å, and lies 0.3 Å off the site.", "At a charge of +1, HSE06 leaves a force of 0.7 eV/Å, net of any in the perfect cell, on an atom, so that state might gain up to some tenths of an eV by relaxing."], "on_the_method": {"known_error": "Twenty donors' levels were 0.13 eV from measured ones on average, but the eight deeper than 0.1 eV were 0.3 off and the worst 1.2."}}, "run_times": {"this_property": ["Our DFT code, r²SCAN single point (16 atoms, 36 k-points): 10 s on 4 vCPUs (Intel Xeon).", "Our DFT code, HSE06 single point with band energies (16 atoms, 18 k-points, bands at 3 k-points): 74 s on 16 vCPUs (AMD EPYC).", "Our DFT code, r²SCAN single point with band energies (16 atoms, 75 k-points, bands at 4 k-points): 15 s on 4 vCPUs (Intel Xeon).", "Our DFT code, r²SCAN DFPT Γ-point phonons, permittivity and Born charges with their ground state (16 atoms, 36 k-points, further k-points of its own for the field's response): 24 s on 16 vCPUs (AMD EPYC).", "pydefect, finite-size charge corrections, 12 runs: 2 s each on 4 vCPUs, summing to 24 s.", "Its runs, timed or not, include those on the perfect crystal, and the semilocal search for the defect's structures."]}}